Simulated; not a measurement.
{"formula": "BaNi6As2", "space_group": "P4/mmm", "property": "plasma frequency and Fermi velocity", "method": {"name": "r²SCAN", "program": "The DFT code and BoltzTraP2 26.3.1", "known_error": "In our tests on 28 metals, its plasma frequencies missed the measured ones by 13% in the median and were mostly too high, most of all in the magnets Fe and FeSn, at 1.7 and 2.6 times the measured."}, "notes": ["BoltzTraP2 interpolated the bands from 360 irreducible k-points. The sums over the Fermi surface are at 300 K, without spin–orbit coupling. The plasma frequency is Drude's, unscreened. All electrons are taken to have one mean free path λ, which isn't calculated. Correlations that make electrons heavier are left out.", "These are the figures of the magnetic order that is given, and can change much with that order.", "The remaining notes are on the crystal's structure and ground state.", "r²SCAN can give a metal moments that are too large, or that the real one lacks, and can choose the wrong order."], "caution": "The crystal's structure or ground state is in some doubt; see the notes after the results.", "values": {"plasma_frequency_eV": 3.03, "rms_fermi_velocity_1e5_m_per_s": 2.65, "resistivity_times_mean_free_path_1e-16_ohm_m2": 17.1, "lowest_plasma_frequency_eV": 2.25, "highest_plasma_frequency_eV": 3.36, "resistivity_times_mean_free_path_along_best_axis_1e-16_ohm_m2": 13.4, "resistivity_times_mean_free_path_along_worst_axis_1e-16_ohm_m2": 37.6, "spin_polarisation_of_current_percent": 47}, "structure": {"cell": {"a": 4.014, "c": 8.825}, "sites": [["Ba", "1a", 0, 0, 0], ["Ni", "1b", 0, 0, 0.5], ["Ni", "1d", 0.5, 0.5, 0.5], ["Ni", "4i", 0, 0.5, 0.3467], ["As", "2h", 0.5, 0.5, 0.2146]], "relaxed_in": "r²SCAN", "starting_structure": "a calculated one from the Alexandria database"}, "ground_state": {"method": "r²SCAN", "program": "dft", "energy_above_hull_meV_per_atom": 83, "magnetic_order": "ferromagnetic", "kind_of_order_is_decided_in_this_method": false}, "notes_on_the_results": {"notes": ["The plasma frequency is 3.36 eV in the ab plane and 2.25 along c, with a root mean square of 3.03.", "The resistivity times λ is 13.4 × 10⁻¹⁶ Ω m² in the ab plane and 37.6 along c, with a harmonic mean of 17.1.", "The mean plasma frequency is 2.60 eV for the majority spin and 1.56 eV for the minority spin, which add in squares. In these sums the two spins have 0.31 and 0.48 states per eV and atom, with root-mean-square velocities of 3.60 and 1.75 × 10⁵ m/s. With one relaxation time, the current's spin polarisation is 47%, in favour of the majority spin.", "The remaining notes are on the crystal's structure and ground state.", "The magnetic order is undecided, since the lowest states are too close to rank with confidence."]}, "run_times": {"this_property": ["r²SCAN single point with band energies, 5 runs (9 atoms, 576 k-points, spin-polarised): from 20 s (bands at 65 k-points) to 37 s (bands at 320 k-points) on 16 vCPUs (AMD EPYC), summing to 2.4 min.", "BoltzTraP2, band interpolation and Boltzmann transport, 3 runs (9 atoms): from 9 s (20 bands, 65 irreducible k-points) to 10 s (21 bands, 360 irreducible k-points) on 4 vCPUs (Intel Xeon), summing to 29 s.", "Together these used 40 vCPU-minutes."]}}